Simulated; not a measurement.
{"formula": "Tl2Te3", "space_group": "Cc", "property": "relaxed structure and ground state", "method": {"name": "r²SCAN+D4", "program": "dft", "in_general": "The crystal is relaxed with density functional theory in a plane-wave PAW code, using r²SCAN+D4, with spin. That is r²SCAN, a meta-GGA functional, with the D4 correction for dispersion forces. DFT starts from a learned potential's guess (PET-MAD or PET-OMat) where that lies near the starting structure, and from the starting structure too where the guess goes far. A few collinear magnetic orders are tried wherever a moment survives, and the relaxation keeps the starting symmetry unless such an order lowers it. All this is at 0 K, for perfectly ordered crystals, without zero-point energy, spin–orbit coupling or a Hubbard U. D4 adds an attraction between pairs of atoms, whose strength goes by their elements, their numbers of neighbours and their estimated charges, and a term for triples. For many elements the pairs' strength can change abruptly with the number of neighbours, which put steps of up to 40 meV per atom in the energies of their measured crystals as we scaled the cells. Such steps turned up with Be, Na, Mg, K, Ca, Cr, Mn, Fe, Co, Ni, Rb, Sr, Tc, Ru, Pd, In, Sn, Cs, Ba, Eu, Re, Os, Tl and Pb, though seldom with some of them. Smaller ones, of up to about 7 meV per atom, also turned up with some of the other elements, most often Mo and W.", "caveats": ["Spin–orbit coupling, which is left out, may narrow or close this gap. In our tests on 202 insulators with thallium, pooled over methods from PBE and r²SCAN to hybrids and G₀W₀, it took 0.15 eV off the gap in the median, and up to 1.0."]}, "notes": ["The dispersion term of r²SCAN+D4 can change abruptly with an atom's number of neighbours. As we scaled measured crystals' cells, this put steps of up to 13 meV per atom in the energies of some with Tl. We didn't check this crystal or its elements' references for such a step. One could make its cell and energy wrong."], "structure": {"cell": {"a": 12.134, "b": 6.793, "c": 10.377, "beta": 122.25}, "sites": [["Tl", "4a", 0, 0.0144, 0], ["Tl", "4a", 0.0741, 0.4198, 0.7476], ["Te", "4a", 0.2693, 0.2346, 0.5288], ["Te", "4a", 0.2868, 0.354, 0.1415], ["Te", "4a", 0.328, 0.0497, 0.802]], "relaxed_in": "r²SCAN+D4", "starting_structure": "a calculated one from the Materials Project", "before_relaxation": {"space_group": "Cc", "cell": {"a": 12.097, "b": 6.817, "c": 10.457, "beta": 122.33}, "sites": [["Tl", "4a", 0, 0.005, 0], ["Tl", "4a", 0.0784, 0.4161, 0.7489], ["Te", "4a", 0.2714, 0.2302, 0.5261], ["Te", "4a", 0.2907, 0.3603, 0.1401], ["Te", "4a", 0.3293, 0.0441, 0.7971]]}}, "values": {"volume_Å3_per_atom": 36.17, "density_g_per_cm3": 7.27, "formation_energy_eV_per_atom": -0.201, "band_gap_eV": 0.62, "least_direct_gap_eV": 0.88, "magnetic_order": "none"}, "notes_on_the_results": {"notes": ["Relaxed Tl₂Te₃: space group Cc, 10 atoms in the primitive cell, 36.17 Å³ per atom, 7.27 g/cm³", "Neighbours: Tl1 has 7 Te at 3.33 to 3.76 Å and 1 Tl at 3.69 Å [1 more Te at 4.15 Å]. Tl2 has 8 Te at 3.44 to 3.95 Å and 1 Tl at 3.69 Å [1 more Te at 4.25 Å]. Te1 has 2 Te at 2.82 and 2.99 Å (95° apart) and 4 Tl at 3.42 to 3.80 Å. Te2 has 2 Te at 2.99 and 3.11 Å and 6 Tl at 3.33 to 3.76 Å. Te3 has 2 Te at 2.82 and 3.11 Å (88° apart) and 5 Tl at 3.44 to 3.95 Å.", "DFT ends in this structure both from the starting structure and from a learned potential's guess.", "Formation energy: −0.201 eV per atom, from hcp Tl (space group P6_3/mmc) and trigonal Te (space group P3_121).", "Magnetism: no moments survive from a start with parallel spins.", "Band gap (r²SCAN+D4): 0.62 eV, indirect, from a point near k = (0.37, 0, −0.55) to a point near k = (0, 0.42, 0). The least direct gap is 0.88 eV, at a point near k = (0.07, 0.54, 0). Spin–orbit coupling, which is left out, may narrow or close this gap. In our tests on 202 insulators with thallium, pooled over methods from PBE and r²SCAN to hybrids and G₀W₀, it took 0.15 eV off the gap in the median, and up to 1.0. Here k is in the reciprocal axes of the conventional cell."]}, "run_times": {"this_calculation": ["r²SCAN+D4 single point, 2 runs (10 atoms, spin-polarised): 20 s (30 k-points) and 20 s (36 k-points) on 4 vCPUs (AMD EPYC).", "r²SCAN+D4 relaxation, 3 runs (10 atoms): from 7 s (108 k-points, 2 steps) to 35 s (63 k-points, 12 steps) on 16 vCPUs, summing to 52 s.", "r²SCAN+D4 relaxation (10 atoms, 30 k-points, 8 steps): 27 s on 4 vCPUs (AMD EPYC).", "r²SCAN+D4 single point with band energies (10 atoms, 60 k-points, bands at 115 k-points): 21 s on 16 vCPUs (AMD EPYC).", "r²SCAN+D4 single point with band energies, 2 runs (10 atoms, 60 k-points): 16 s (bands at 28 k-points) and 22 s (bands at 41 k-points) on 4 vCPUs (AMD EPYC).", "Together these used 26 vCPU-minutes."]}}